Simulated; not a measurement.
{"formula": "Mg2ZnGa3", "space_group": "Fmmm", "property": "optical response and colour of a metal", "method": {"name": "r²SCAN", "program": "our DFT code", "known_error": "In our tests on 21 metals, its reflectance near 633 nm missed the measured one by 4 percentage points in the median, but by 19 to 28 in copper, TiN and AuAl₂, and in an earlier test by 38 in VN."}, "notes": ["The spectrum is that of independent particles, without local fields or spin–orbit coupling. The free electrons' damping isn't calculated, but taken as 0.1 eV. The transitions between bands are smeared by 0.1 eV, and their lifetimes, which would smooth peaks and dips, are left out.", "A reflectance is a flat surface's at normal incidence, and the colour is that of its mirror reflection in daylight. They and ε are means over polarisations. The film is free-standing and has that mean ε, and the sunlight is AM1.5G. The sphere is far smaller than the wavelength, and a value for a range is a mean over photon energy. The dip is the lowest clear local minimum from 390 to 750 nm, and its place is only rough.", "The lowest plasmon is taken as the first energy at which ε₁ rises through zero with an ε₂ under 2, or under 5 if that zero is sharp. The strongest peak of energy loss can lie far higher. Over 8 eV ε₁ often grazes zero, so the plasmon can be many eV wide, and another zero could have counted. Its energy hasn't been tested against measurement."], "caution": "The crystal's structure or ground state is in some doubt; see the notes after the results.", "structure": {"cell": {"a": 6.643, "b": 8.604, "c": 15.047}, "sites": [["Mg", "8f", 0.25, 0.25, 0.25], ["Mg", "8g", 0.2481, 0, 0], ["Zn", "8i", 0, 0, 0.1667], ["Ga", "8i", 0, 0, 0.3313], ["Ga", "16m", 0, 0.2492, 0.0838]], "relaxed_in": "r²SCAN", "starting_structure": "a calculated one from the Alexandria database"}, "values": {"unscreened_plasma_energy_of_free_electrons_eV": 7.29, "least_unscreened_plasma_energy_over_polarisations_eV": 6.9, "polarisation_of_plasmon_and_onset": "along a", "lowest_plasmon_eV": 13.36, "interband_onset_eV": null, "reflectance_percent": {"450 nm": 84, "550 nm": 82, "633 nm": 81, "650 nm": 80}, "permittivity_at_633_nm": {"ε1": -15, "ε2": 46}, "dip_in_reflectance": {"wavelength_nm": 410, "reflectance_percent": 65}, "interband_ε2": {"0.5 eV": 69, "0.75 eV": 29, "1 eV": 19, "1.25 eV": 13, "1.5 eV": 13, "2 eV": 42, "3 eV": 12, "5 eV": 3.0}, "plasmonic_quality_−ε1/ε2_at_633_nm": 0.33, "colour_CIELAB": {"L*": 93, "a*": -2, "b*": 1, "C*": 2}, "sunlight_absorbed_by_an_opaque_piece_percent": 21, "daylight_through_a_10_nm_film_percent": 9, "width_of_hyperbolic_range_eV": 0.14, "absorption_of_a_small_sphere_in_water_um2_per_um3": {"400 to 700 nm": 11, "700 to 1350 nm": 2.8}, "mean_interband_ε2_from_800_to_2500_nm": 23}, "ground_state": {"method": "r²SCAN", "program": "our DFT code", "energy_above_hull_meV_per_atom": 57, "magnetic_order": "none"}, "repeats": [{"of": "a metal's optical spectrum", "report": ["Where the record gives no value, any figure that this repeat has for it isn't a value either.", "Optical spectrum by independent particles, in VASP with r²SCAN, on the structure that r²SCAN relaxed in our DFT code, without local fields or spin–orbit coupling. It takes from our DFT code what the highest bands add to ε₁. The free electrons' damping isn't calculated, but taken as 0.1 eV. VASP smears the transitions by 0.25 eV, against 0.1 in our DFT code, so more of the lowest ones' absorption can show at 0.5 eV.", "The free electrons' plasma energy is 7.54 eV (8.3 along a, 7.4 along b and 6.8 along c). The plasmon is given for light polarised along a, where the crystal conducts best. With the other transitions, the lowest plasmon lies at 13.66 eV, where that polarisation's ε₁ rises through zero and ε₂, with the free electrons' part, is 0.26.", "The transitions between bands give a mean ε₂ of 113 at 0.5 eV, 25 at 1 eV, 42 at 2 eV, 12 at 3 eV and 2.7 at 5 eV. Up to 8 eV, it has a peak of 45 at 1.9 eV. For light polarised along a, their ε₂ is already over 1 at 0.3 eV, the lowest energy that is looked at, so no onset is given. But it falls under 1 higher up. Counting only energies below 5 eV, it stays there longest from 2.32 eV, and that stretch ends at 2.62 eV. A clear window, in which it stays under 1 just above the plasmon, is looked for only where the plasmon lies under 5 eV.", "At 633 nm (1.96 eV) the mean ε is −16 + 45i, so that −ε₁/ε₂ is 0.37, and a flat surface reflects 81%, as a mean over polarisations. By axis, ε is −25 + 2.5i along a, −18 + 67i along b and −5.7 + 64i along c. By axis it reflects 96% along a, 75% along b and 72% along c, a contrast of 25 points by the unrounded values.", "It reflects 79% at 450 nm, 83% at 550 nm and 80% at 650 nm, with a dip to 67% at 400 nm. In daylight that is a lightness L* of 93, with a* = −3 (red is positive and green negative) and b* = 3 (yellow is positive and blue negative), for a chroma of 4.", "An opaque piece absorbs 21% of sunlight (AM1.5G), and a free film 10 nm thick, with its ε averaged over directions, would pass 10% of daylight.", "A sphere of it in water, far smaller than the wavelength, has a cross-section for absorption, in μm² for each μm³, of 11 from 400 to 700 nm and 2.6 from 700 to 1350 nm, as means over photon energy. Between 0.5 and 5 eV its most prominent peak is at 2.83 eV, where it is 37 and ε is −4.4 + 2.9i for the polarisation that absorbs most. By 5 eV it has risen further, to 58. The sphere's plasmon needs ε₁ near −3.5 and a small ε₂.", "From 800 to 2500 nm the transitions between bands give a mean ε₂ of 32. Within that range their ε₂ is 113 at 0.5 eV, 37 at 0.75 eV, 25 at 1 eV, 16 at 1.25 eV and 17 at 1.5 eV.", "From 1.37 eV to 1.91 eV, ε₁ is negative for one polarisation and positive for another. But to count as hyperbolic it has to be larger in size than ε₂ in both, and no such range is 0.05 eV wide. Within that stretch it comes nearest at 1.54 eV, where ε is −45 + 5.1i along a, 22 + 32i along b and 15 + 26i along c.", "These values are from the mean of the spectra on several k-meshes, whose plasma energies are 7.3, 7.6 and 7.7 eV."]}], "notes_on_the_results": {"notes": ["The free electrons' plasma energy is 7.29 eV (7.9 along a, 7.0 along b and 6.9 along c). The plasmon is given for light polarised along a, where the crystal conducts best. That polarisation's ε₁ first rises through zero at 3.02 eV, but with an ε₂ of 6.1 that is too damped to count as a plasmon. The lowest zero that is sharp, or has little loss, is the plasmon at 13.36 eV.", "Up to 8 eV, the mean ε₂ of the transitions between bands has a local peak of 48 at 1.9 eV. For light polarised along a, the ε₂ of the transitions between bands is already over 1 at 0.3 eV, the lowest energy that is looked at, so no onset is given. But it falls under 1 higher up. Counting only energies below 5 eV, it stays there longest from 2.32 eV, and that stretch ends at 2.81 eV. A clear window, in which it stays under 1 just above the plasmon, is looked for only where the plasmon lies under 5 eV.", "At 633 nm, by axis, ε is −26 + 2.4i along a, −5.5 + 72i along b and −14 + 63i along c. Depending on the polarisation, it reflects 97% along a, 73% along b and 73% along c, a contrast of 24 points.", "Between 0.5 and 5 eV, a small sphere of it in water absorbs with its most prominent peak at 2.85 eV, where its cross-section for each volume is 63 μm² per μm³ and ε is −3.9 + 1.7i for the polarisation that absorbs most. The sphere's plasmon needs ε₁ near −3.5 and a small ε₂.", "From 1.55 eV to 1.69 eV the crystal is hyperbolic: ε₁ is negative for one polarisation and positive for another, and in both larger in size than ε₂. The loss matters least at 1.64 eV, where ε is −39 + 4.0i along a, 31 + 26i along b and 33 + 36i along c. Its lower end is set by the positive ε₁, and just beyond it ε is 17 + 17i along b. Its upper end is set by the positive ε₁, and just beyond it ε is 37 + 38i along b.", "The remaining notes are on the crystal's structure and ground state.", "Another structure of this formula, one built by analogy with a form of Ca₂ZnGa₃, in space group Cm, lies 15 meV per atom below the crystal."]}, "run_times": {"this_property": ["Our DFT code, r²SCAN single point with independent-particle optics (12 atoms, 297 k-points, 137 bands, k·p interpolation between the k-points): 3.3 min on 4 vCPUs (AMD EPYC)."]}}